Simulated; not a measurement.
{"formula": "Ba4SrSn5O15", "space_group": "R-3m", "property": "Mössbauer parameters", "of": {"nucleus": "119Sn"}, "method": {"name": "r²SCAN", "program": "dft", "known_error": "In our tests its isomer shifts missed 27 measured ones by 0.12 mm/s on average, and its splittings were typically a quarter off, and too large for tin(II)."}, "notes": ["The parameters are for atoms at rest. Velocities are for the γ ray of 23.87 keV. The splitting has the sign of eQVzz, for the excited level's tabulated quadrupole moment Q of −132 mb (Stone, IAEA, INDC(NDS)-0833, 2021). A site's number counts its element's sites in the structure's order.", "The isomer shift is against CaSnO₃ or SnO₂, from the density at the nucleus by a straight line that is fitted to the measured shifts of 27 sites. How well it ranks similar crystals hasn't been tested.", "Spin–orbit coupling is left out, which can move the gradients at and beside Sn. In our tests it moved some heavy elements' by next to nothing, and Bi's in Bi₂Se₃ by over half.", "The remaining notes are on the crystal's structure and ground state.", "The gap of an oxide of Zn, Cd, In or tetravalent Sn in r²SCAN is often half the real one."], "values": {"sites": {"Sn1": {"isomer_shift_mm_per_s": 0.02, "quadrupole_splitting_mm_per_s": 0.01, "Vzz_1e21_V_per_m2": -0.167, "asymmetry": 0, "Vzz_axis": "along c"}, "Sn2": {"isomer_shift_mm_per_s": 0.01, "quadrupole_splitting_mm_per_s": 0.03, "Vzz_1e21_V_per_m2": -0.39, "asymmetry": 0, "Vzz_axis": "along c"}, "Sn3": {"isomer_shift_mm_per_s": -0.01, "quadrupole_splitting_mm_per_s": -0.05, "Vzz_1e21_V_per_m2": 0.57, "asymmetry": 0, "Vzz_axis": "along c"}}, "mean_isomer_shift_mm_per_s": 0.0}, "structure": {"cell": {"a": 5.824, "c": 35.637}, "sites": [["Ba", "6c", 0, 0, 0.2], ["Ba", "6c", 0, 0, 0.3994], ["Sr", "3a", 0, 0, 0], ["Sn", "3b", 0, 0, 0.5], ["Sn", "6c", 0, 0, 0.0995], ["Sn", "6c", 0, 0, 0.3003], ["O", "9e", 0.5, 0, 0], ["O", "18h", 0.1648, 0.8352, 0.9344], ["O", "18h", 0.1665, 0.8335, 0.1332]], "relaxed_in": "r²SCAN", "starting_structure": "a calculated one from the Materials Project"}, "ground_state": {"method": "r²SCAN", "program": "dft", "energy_above_hull_meV_per_atom": 8, "magnetic_order": "none"}, "notes_on_the_results": {"notes": ["By Löwdin's projections, Sn1's valence shell holds 0.74 s and 1.50 p electrons, of which the p orbital along the axis of Vzz holds 0.50 electrons, and the two across it 0.50 each on average; Sn2's valence shell holds 0.74 s and 1.50 p electrons, of which the p orbital along the axis of Vzz holds 0.50 electrons, and the two across it 0.50 each on average; Sn3's valence shell holds 0.73 s and 1.50 p electrons, of which the p orbital along the axis of Vzz holds 0.50 electrons, and the two across it 0.50 each on average. These counts move charge from anions to cations, so they compare only between sites with like neighbours, and to about 0.03 electron. In our tests an imbalance of under 0.2 electron followed the gradient poorly. In a few test crystals an s electron was worth about +3.6 mm/s of shift, and a p electron −0.4."]}, "run_times": {"this_property": ["r²SCAN single point with electric field gradients (25 atoms, 196 k-points): 9 s on 16 vCPUs (AMD EPYC).", "r²SCAN single point (25 atoms, 196 k-points): 16 s on 16 vCPUs (AMD EPYC).", "Together these used 6.7 vCPU-minutes."]}}